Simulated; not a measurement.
{"formula": "YAu2Zn", "space_group": "R-3m", "property": "plasma frequency and Fermi velocity", "method": {"name": "r²SCAN", "program": "The DFT code and BoltzTraP2 26.3.1", "known_error": "In our tests on 28 metals, its plasma frequencies missed the measured ones by 13% in the median and were mostly too high, most of all in the magnets Fe and FeSn, at 1.7 and 2.6 times the measured."}, "notes": ["BoltzTraP2 interpolated the bands from 781 irreducible k-points. The sums over the Fermi surface are at 300 K, without spin–orbit coupling. The plasma frequency is Drude's, unscreened. All electrons are taken to have one mean free path λ, which isn't calculated. Correlations that make electrons heavier are left out."], "values": {"plasma_frequency_eV": 6.73, "rms_fermi_velocity_1e5_m_per_s": 8.46, "resistivity_times_mean_free_path_1e-16_ohm_m2": 9.87, "lowest_plasma_frequency_eV": 5.46, "highest_plasma_frequency_eV": 7.28, "resistivity_times_mean_free_path_along_best_axis_1e-16_ohm_m2": 8.75, "resistivity_times_mean_free_path_along_worst_axis_1e-16_ohm_m2": 13.3}, "structure": {"cell": {"a": 4.541, "c": 13.368}, "sites": [["Y", "3a", 0, 0, 0], ["Au", "6c", 0, 0, 0.2242], ["Zn", "3b", 0, 0, 0.5]], "relaxed_in": "r²SCAN", "starting_structure": "a calculated one from the Alexandria database"}, "ground_state": {"method": "r²SCAN", "program": "dft", "energy_above_hull_meV_per_atom": 48, "magnetic_order": "none"}, "notes_on_the_results": {"notes": ["The plasma frequency is 7.28 eV in the ab plane and 5.46 along c, with a root mean square of 6.73. On their own k-mesh, these sums have 0.48 states per eV and atom at the Fermi level.", "The resistivity times λ is 8.75 × 10⁻¹⁶ Ω m² in the ab plane and 13.3 along c, with a harmonic mean of 9.87."]}, "run_times": {"this_property": ["r²SCAN single point with band energies, 4 runs (4 atoms, 675 k-points): from 6 s (bands at 111 k-points) to 14 s (bands at 320 k-points) on 4 vCPUs, summing to 42 s.", "r²SCAN single point with band energies (4 atoms, 675 k-points, bands at 781 k-points): 8 s on 16 vCPUs (Intel Xeon).", "BoltzTraP2, band interpolation and Boltzmann transport, 3 runs (4 atoms, 3 bands): from 6 s (280 irreducible k-points) to 8 s (781 irreducible k-points) on 4 vCPUs (AMD EPYC), summing to 21 s.", "Together these used 6.3 vCPU-minutes."]}}